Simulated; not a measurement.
{"material": "amorphous Ga₁O₁.₂₉N₀.₁₄ on monolayer MoTe₂", "family": "amorphous insulators on monolayer channels", "design": {"channel": "MoTe2", "host": "Ga", "guest": null, "share": 0.5, "nitrogen": 0.1}, "what": "one periodic stack of amorphous Ga₁O₁.₂₉N₀.₁₄ and monolayer MoTe₂, with two interfaces", "formula": "Ga70Mo12H8N10O94Te24", "method": "A stack is periodic, with one perfect trigonal prismatic sheet of 12 formula units between the two faces of a film of the insulator. The film was melted and quenched alone by the learned potential PET-MAD, with every mass set to 25 u, and four hydrogens on each face, which extra anions balance (two H₂O in an oxide). Restraints kept it within 21 Å, the anions apart, and each hydrogen on an anion near its face. That potential, with D3's dispersion, laid the sheet on the film and set the stack's height. Then r²SCAN+rVV10 relaxed its atoms for up to about eight steps at Γ, and r²SCAN at one other k-point lined up the sheet and the film's middle by the potentials at their atoms. The insulator's edges are medians over 6 cells of the glass alone, which PET-MAD quenched and r²SCAN relaxed. They are from PBE0 with 1/ε∞ of exact exchange, in one snapshot of PET-MAD's zero-point and 300 K vibrations. The sheet is cut from the 2H crystal, as r²SCAN+rVV10 relaxes that. Its edges are the free sheet's in HSE06, each moved as spin–orbit coupling moves r²SCAN's. The code is our DFT code, but for the crystal, the spin–orbit shifts and the glass's ε∞, which are VASP's.", "check_against_measurements": {"summary": "This method failed its check, against 20 barriers for holes by photoemission on MoS₂ and WS₂ of one or more layers. A change of insulator was 1.31 eV off (root mean square), where 0.5 was allowed and predicting no change gives 1.28. The values were 1.0 eV off, and the worst, one each of TiO₂ and ZnO, 2.5 eV. Three changes of channel on silica were 0.95 eV off, against 0.57. Six conduction edges by internal photoemission were from 0.4 eV too low to 1.4 eV too high. These figures are from before hydrogen was tethered to the anions in the melt. The channel's gap, which the barrier for electrons subtracts, is unchecked, as are the density, the permittivity and the bonds.", "properties": {}}, "caveats": ["The barriers rest on the dipoles of the film's faces, which the potential and the assumed amount of hydrogen set, and the standard errors leave that out. The potential feels no long-range field, and nothing keeps a film unpolarised. So a stack's barriers are for the film's middle, between faces whose own can differ by 2 eV. An insulator that is grown on a sheet may meet it quite differently, and its screening of the sheet's gap isn't included.", "A stack has a gap if r²SCAN gives it over 0.3 eV at its one k-point. The others are averaged in, and the mean is unsound if they are the majority.", "By our own rule, a cell is partly crystallised if its cations' strongest Bragg peak is over half a perfect crystal's. Glassy ones have 0.15 to 0.4 of it, and some lie between.", "The hybrid's gaps of these glasses can miss those of real films by about 2 eV either way. Silica's is 9.9 eV against a measured 8.9 (Afanas'ev and Stesmans, 2000).", "The quick quench leaves defects in some films, such as molecules of water, or silicon with under four anions."], "this_stack": {"electron_barrier_ev": -0.237, "hole_barrier_ev": 3.149, "r2scan_gap_at_one_k_point_ev": 1.151}, "mean_of_all_stacks": {"electron_barrier_ev": -0.488, "hole_barrier_ev": 3.404, "percent_with_a_gap": 93.75}, "partly_crystallised": false, "strongest_bragg_peak_of_the_cations": 0.18, "closest_pair_across_without_hydrogen": {"atoms": "Te–O", "angstrom": 2.98}, "hydrogens_on_no_anion": 0, "oxygens_with_two_or_more_hydrogens": 0, "quench_ps": 15.9, "structure_from_learned_potential": {"lattice_angstrom": [[12.271, 0.0, 0.0], [-6.135, 10.627, 0.0], [0.0, 0.0, 26.638]], "sites_fractional": [["Mo", 0.1704, 0.7053, 0.0587], ["Te", 0.8338, 0.3712, 0.9898], ["Te", 0.8367, 0.374, 0.1244], ["Mo", 0.3358, 0.0379, 0.0596], ["Te", 0.0042, 0.7065, 0.9913], ["Te", 0.0021, 0.7039, 0.1262], ["Mo", 0.171, 0.2058, 0.059], ["Te", 0.8369, 0.872, 0.9927], ["Te", 0.8373, 0.8727, 0.1272], ["Mo", 0.3368, 0.538, 0.0595], ["Te", 0.0029, 0.2042, 0.9914], ["Te", 0.0051, 0.2111, 0.1241], ["Mo", 0.5041, 0.8722, 0.0604], ["Te", 0.1726, 0.5403, 0.9907], ["Te", 0.1679, 0.5363, 0.1259], ["Mo", 0.5028, 0.3711, 0.0596], ["Te", 0.1698, 0.0378, 0.992], ["Te", 0.1692, 0.0396, 0.1274], ["Mo", 0.6702, 0.7047, 0.0597], ["Te", 0.3373, 0.3719, 0.9918], ["Te", 0.3365, 0.371, 0.1274], ["Mo", 0.8367, 0.0391, 0.0598], ["Te", 0.5036, 0.7058, 0.9928], ["Te", 0.5036, 0.704, 0.1273], ["Mo", 0.6694, 0.2051, 0.0589], ["Te", 0.3386, 0.8723, 0.992], ["Te", 0.3356, 0.8712, 0.1271], ["Mo", 0.8357, 0.5391, 0.0577], ["Te", 0.5019, 0.2041, 0.992], ["Te", 0.5027, 0.2043, 0.1269], ["Mo", 0.0035, 0.8724, 0.0596], ["Te", 0.6679, 0.5379, 0.9916], ["Te", 0.6705, 0.5372, 0.1269], ["Mo", 0.0027, 0.3749, 0.0566], ["Te", 0.6702, 0.0377, 0.9926], ["Te", 0.6718, 0.0408, 0.1276], ["Ga", 0.7652, 0.5269, 0.5476], ["O", 0.3249, 0.2846, 0.6652], ["O", 0.0063, 0.333, 0.4116], ["Ga", 0.4559, 0.6045, 0.7812], ["O", 0.0904, 0.3008, 0.6223], ["O", 0.5431, 0.5147, 0.8047], ["O", 0.2645, 0.2725, 0.7746], ["O", 0.6169, 0.7346, 0.7426], ["O", 0.8913, 0.1238, 0.3704], ["O", 0.6183, 0.52, 0.534], ["Ga", 0.5714, 0.6372, 0.6823], ["O", 0.3117, 0.7251, 0.5228], ["Ga", 0.0011, 0.4899, 0.3874], ["O", 0.2764, 0.5388, 0.4573], ["Ga", 0.1509, 0.3496, 0.7823], ["N", 0.2628, 0.0987, 0.4444], ["O", 0.6848, 0.9417, 0.5649], ["O", 0.7115, 0.797, 0.3326], ["Ga", 0.1506, 0.6751, 0.4948], ["O", 0.8155, 0.2133, 0.6023], ["Ga", 0.0585, 0.0887, 0.2678], ["O", 0.0986, 0.671, 0.5601], ["O", 0.7019, 0.1639, 0.4259], ["O", 0.5024, 0.8709, 0.4695], ["Ga", 0.9814, 0.958, 0.6826], ["O", 0.8022, 0.8906, 0.8246], ["O", 0.205, 0.0943, 0.285], ["N", 0.9287, 0.0562, 0.5549], ["Ga", 0.2764, 0.1154, 0.6558], ["O", 0.2733, 0.8746, 0.7426], ["O", 0.6434, 0.4478, 0.3366], ["Ga", 0.8741, 0.025, 0.7792], ["Ga", 0.6259, 0.074, 0.3086], ["Ga", 0.0303, 0.7619, 0.5951], ["O", 0.7864, 0.3922, 0.5287], ["Ga", 0.1807, 0.951, 0.4836], ["Ga", 0.1929, 0.8436, 0.8066], ["Ga", 0.9061, 0.1749, 0.2456], ["Ga", 0.2436, 0.3036, 0.6095], ["O", 0.2181, 0.4251, 0.3551], ["O", 0.5629, 0.2956, 0.4211], ["O", 0.0249, 0.8613, 0.4331], ["Ga", 0.2655, 0.546, 0.6929], ["Ga", 0.8672, 0.3409, 0.7742], ["Ga", 0.6499, 0.3492, 0.2857], ["O", 0.5729, 0.1182, 0.7096], ["N", 0.8309, 0.4508, 0.404], ["O", 0.4764, 0.6776, 0.413], ["Ga", 0.5057, 0.5564, 0.5767], ["Ga", 0.0602, 0.2635, 0.3574], ["O", 0.4266, 0.886, 0.6061], ["N", 0.0367, 0.4187, 0.8038], ["O", 0.1483, 0.382, 0.7133], ["O", 0.5341, 0.7031, 0.6246], ["O", 0.2878, 0.5793, 0.2697], ["O", 0.0812, 0.6155, 0.2486], ["O", 0.1892, 0.988, 0.8148], ["O", 0.09, 0.6587, 0.3642], ["O", 0.4363, 0.0019, 0.4114], ["Ga", 0.6106, 0.9845, 0.4232], ["Ga", 0.0041, 0.2388, 0.6926], ["O", 0.3266, 0.767, 0.3257], ["Ga", 0.7339, 0.5373, 0.6523], ["O", 0.1225, 0.2642, 0.4826], ["Ga", 0.6557, 0.8257, 0.8602], ["O", 0.4613, 0.5215, 0.342], ["Ga", 0.6717, 0.4977, 0.7646], ["O", 0.2042, 0.9288, 0.3537], ["Ga", 0.6966, 0.2891, 0.3907], ["Ga", 0.8184, 0.0569, 0.6105], ["Ga", 0.4197, 0.1451, 0.418], ["O", 0.3313, 0.979, 0.5278], ["O", 0.862, 0.6171, 0.4918], ["O", 0.0643, 0.676, 0.8083], ["Ga", 0.1134, 0.4205, 0.4712], ["O", 0.3876, 0.2203, 0.3512], ["O", 0.7783, 0.7905, 0.4972], ["Ga", 0.7675, 0.7647, 0.7688], ["O", 0.6573, 0.6982, 0.8945], ["Ga", 0.0383, 0.998, 0.5738], ["N", 0.7639, 0.2446, 0.8279], ["O", 0.2095, 0.8204, 0.4556], ["O", 0.809, 0.4595, 0.7625], ["O", 0.0305, 0.4554, 0.3209], ["O", 0.6045, 0.9456, 0.8721], ["N", 0.8556, 0.2563, 0.7092], ["O", 0.8945, 0.9079, 0.7402], ["O", 0.0766, 0.4024, 0.5403], ["O", 0.4992, 0.7334, 0.8275], ["Ga", 0.3708, 0.2377, 0.278], ["O", 0.7599, 0.9917, 0.4508], ["Ga", 0.6599, 0.0781, 0.8239], ["O", 0.7273, 0.6158, 0.7097], ["Ga", 0.562, 0.8602, 0.6127], ["O", 0.5829, 0.1233, 0.5385], ["N", 0.0481, 0.5324, 0.4593], ["O", 0.0469, 0.2297, 0.2895], ["Ga", 0.0668, 0.7881, 0.3825], ["O", 0.8072, 0.4679, 0.2576], ["O", 0.6984, 0.3663, 0.6524], ["O", 0.9351, 0.9608, 0.3092], ["O", 0.8546, 0.6173, 0.6028], ["Ga", 0.7896, 0.9806, 0.3333], ["Ga", 0.2259, 0.1038, 0.7655], ["Ga", 0.5936, 0.6727, 0.3719], ["O", 0.0113, 0.1758, 0.7652], ["O", 0.3737, 0.1346, 0.7286], ["Ga", 0.9251, 0.7889, 0.4877], ["O", 0.2062, 0.6364, 0.7289], ["O", 0.5843, 0.5288, 0.6331], ["O", 0.3244, 0.3486, 0.2564], ["O", 0.9046, 0.3119, 0.2229], ["Ga", 0.7733, 0.5608, 0.3814], ["O", 0.68, 0.9793, 0.6582], ["O", 0.9992, 0.7179, 0.7118], ["O", 0.699, 0.2493, 0.3228], ["O", 0.3428, 0.4342, 0.5718], ["Ga", 0.8584, 0.1691, 0.4325], ["O", 0.466, 0.0355, 0.301], ["O", 0.7543, 0.058, 0.2763], ["Ga", 0.9474, 0.4454, 0.262], ["Ga", 0.1729, 0.5951, 0.7991], ["Ga", 0.7821, 0.9415, 0.5123], ["Ga", 0.637, 0.6277, 0.4809], ["O", 0.4872, 0.9978, 0.8044], ["Ga", 0.4446, 0.8461, 0.8372], ["N", 0.6469, 0.5812, 0.4145], ["O", 0.1374, 0.174, 0.3827], ["O", 0.9749, 0.8758, 0.6258], ["Ga", 0.383, 0.3688, 0.7244], ["Ga", 0.2641, 0.7418, 0.5924], ["Ga", 0.1774, 0.6302, 0.31], ["Ga", 0.7478, 0.2246, 0.54], ["Ga", 0.8505, 0.7888, 0.3067], ["Ga", 0.0088, 0.2279, 0.5373], ["Ga", 0.3467, 0.5067, 0.402], ["Ga", 0.9268, 0.6326, 0.7684], ["O", 0.8284, 0.6974, 0.2502], ["O", 0.5152, 0.2733, 0.2467], ["O", 0.5236, 0.6567, 0.5173], ["O", 0.9646, 0.0788, 0.2131], ["O", 0.9818, 0.4779, 0.6386], ["Ga", 0.8374, 0.338, 0.6514], ["O", 0.9326, 0.0771, 0.6645], ["O", 0.5393, 0.3689, 0.7275], ["O", 0.8994, 0.7084, 0.3521], ["N", 0.4088, 0.5344, 0.714], ["Ga", 0.354, 0.9192, 0.3433], ["O", 0.1805, 0.8066, 0.6355], ["O", 0.3763, 0.3809, 0.4285], ["Ga", 0.4187, 0.6903, 0.4804], ["O", 0.2761, 0.7614, 0.8376], ["Ga", 0.3171, 0.4559, 0.2979], ["Ga", 0.096, 0.4573, 0.6043], ["Ga", 0.5088, 0.4024, 0.3847], ["O", 0.7236, 0.0267, 0.7697], ["Ga", 0.7098, 0.0916, 0.7086], ["O", 0.8702, 0.2196, 0.5003], ["O", 0.4287, 0.1344, 0.6318], ["Ga", 0.8812, 0.4786, 0.4729], ["Ga", 0.2115, 0.0859, 0.3583], ["Ga", 0.3789, 0.9086, 0.4774], ["Ga", 0.2271, 0.2313, 0.4443], ["Ga", 0.156, 0.7461, 0.7001], ["O", 0.1464, 0.0384, 0.7027], ["Ga", 0.424, 0.0208, 0.7449], ["O", 0.8004, 0.6512, 0.8012], ["O", 0.2466, 0.5956, 0.6276], ["O", 0.6295, 0.9623, 0.3568], ["O", 0.1919, 0.1287, 0.5971], ["N", 0.0547, 0.8784, 0.5352], ["Ga", 0.5427, 0.2464, 0.6843], ["O", 0.2811, 0.5184, 0.8037], ["Ga", 0.4502, 0.0435, 0.5792], ["H", 0.1313, 0.6235, 0.2194], ["H", 0.8202, 0.5544, 0.2539], ["H", 0.362, 0.662, 0.2732], ["H", 0.8034, 0.7269, 0.2213], ["H", 0.7437, 0.2939, 0.853], ["H", 0.7416, 0.712, 0.8922], ["H", 0.5754, 0.5475, 0.8381], ["H", 0.0133, 0.3991, 0.8408]]}, "structure_after_r2scan": {"lattice_angstrom": [[12.271, 0.0, 0.0], [-6.135, 10.627, 0.0], [0.0, 0.0, 26.638]], "sites_fractional": [["Mo", 0.1976, 0.7571, 0.0513], ["Te", 0.8614, 0.4219, 0.9839], ["Te", 0.8639, 0.4238, 0.12], ["Mo", 0.3621, 0.0872, 0.0519], ["Te", 0.0295, 0.7558, 0.9841], ["Te", 0.0308, 0.757, 0.1192], ["Mo", 0.197, 0.2568, 0.0518], ["Te", 0.8608, 0.9212, 0.9837], ["Te", 0.8603, 0.9192, 0.1195], ["Mo", 0.3618, 0.5868, 0.0517], ["Te", 0.0289, 0.2549, 0.9844], ["Te", 0.03, 0.2573, 0.1186], ["Mo", 0.5288, 0.9231, 0.0521], ["Te", 0.1958, 0.5886, 0.984], ["Te", 0.1951, 0.5887, 0.1186], ["Mo", 0.5267, 0.4199, 0.0526], ["Te", 0.1958, 0.0889, 0.9845], ["Te", 0.1947, 0.0887, 0.1194], ["Mo", 0.6956, 0.7543, 0.0512], ["Te", 0.3632, 0.4218, 0.9839], ["Te", 0.3616, 0.4217, 0.1205], ["Mo", 0.8628, 0.0875, 0.0522], ["Te", 0.5282, 0.7556, 0.985], ["Te", 0.5291, 0.7547, 0.119], ["Mo", 0.6968, 0.2573, 0.0528], ["Te", 0.364, 0.9228, 0.9836], ["Te", 0.3624, 0.9219, 0.1199], ["Mo", 0.8648, 0.5885, 0.0522], ["Te", 0.5291, 0.2549, 0.985], ["Te", 0.5277, 0.2539, 0.1202], ["Mo", 0.0275, 0.9219, 0.0516], ["Te", 0.6962, 0.5849, 0.9861], ["Te", 0.6961, 0.5882, 0.1192], ["Mo", 0.0277, 0.4224, 0.0512], ["Te", 0.6968, 0.091, 0.9855], ["Te", 0.6969, 0.0893, 0.1201], ["Ga", 0.7598, 0.5161, 0.5494], ["O", 0.3219, 0.274, 0.6676], ["O", 0.9991, 0.3231, 0.4119], ["Ga", 0.4511, 0.594, 0.7834], ["O", 0.0881, 0.292, 0.6255], ["O", 0.5398, 0.5053, 0.8063], ["O", 0.26, 0.2624, 0.7769], ["O", 0.6125, 0.7236, 0.7448], ["O", 0.8869, 0.111, 0.3721], ["O", 0.6138, 0.511, 0.5353], ["Ga", 0.5674, 0.6247, 0.6846], ["O", 0.3052, 0.7109, 0.525], ["Ga", 0.9943, 0.48, 0.388], ["O", 0.2713, 0.5283, 0.4585], ["Ga", 0.1464, 0.3393, 0.785], ["N", 0.2611, 0.0923, 0.4514], ["O", 0.6816, 0.9295, 0.5675], ["O", 0.7086, 0.7901, 0.3341], ["Ga", 0.146, 0.6651, 0.4965], ["O", 0.8118, 0.2036, 0.6038], ["Ga", 0.0522, 0.0852, 0.2636], ["O", 0.0938, 0.6611, 0.5618], ["O", 0.696, 0.1542, 0.4273], ["O", 0.4956, 0.862, 0.4704], ["Ga", 0.9766, 0.9478, 0.6851], ["O", 0.7968, 0.8815, 0.8273], ["O", 0.1959, 0.0846, 0.2815], ["N", 0.9245, 0.0465, 0.5564], ["Ga", 0.2717, 0.1043, 0.6585], ["O", 0.2693, 0.8636, 0.7445], ["O", 0.6365, 0.4396, 0.338], ["Ga", 0.8693, 0.0153, 0.7819], ["Ga", 0.62, 0.0652, 0.3088], ["Ga", 0.0259, 0.751, 0.5974], ["O", 0.7795, 0.3809, 0.5295], ["Ga", 0.1773, 0.9425, 0.4873], ["Ga", 0.189, 0.8327, 0.809], ["Ga", 0.9003, 0.1725, 0.2437], ["Ga", 0.2397, 0.2931, 0.6123], ["O", 0.2116, 0.4132, 0.3564], ["O", 0.5537, 0.2846, 0.421], ["O", 0.0197, 0.8509, 0.4354], ["Ga", 0.2616, 0.5345, 0.6948], ["Ga", 0.8626, 0.331, 0.7759], ["Ga", 0.6455, 0.3414, 0.2869], ["O", 0.5689, 0.1087, 0.713], ["N", 0.8245, 0.4414, 0.4051], ["O", 0.4734, 0.6693, 0.4154], ["Ga", 0.5019, 0.5467, 0.5785], ["Ga", 0.0537, 0.2519, 0.3579], ["O", 0.4226, 0.8739, 0.6088], ["N", 0.032, 0.4084, 0.8061], ["O", 0.1435, 0.3722, 0.7163], ["O", 0.5314, 0.6929, 0.6272], ["O", 0.2814, 0.5694, 0.2718], ["O", 0.0769, 0.6105, 0.2497], ["O", 0.1868, 0.9776, 0.8167], ["O", 0.0836, 0.6499, 0.3663], ["O", 0.4285, 0.9934, 0.4118], ["Ga", 0.6059, 0.9742, 0.4241], ["Ga", 0.0002, 0.2289, 0.6951], ["O", 0.3191, 0.7571, 0.3287], ["Ga", 0.7291, 0.5254, 0.6542], ["O", 0.1146, 0.2529, 0.4813], ["Ga", 0.6486, 0.8128, 0.8627], ["O", 0.4563, 0.5155, 0.3437], ["Ga", 0.667, 0.4875, 0.7668], ["O", 0.1961, 0.9198, 0.3543], ["Ga", 0.6891, 0.279, 0.3923], ["Ga", 0.8147, 0.048, 0.6124], ["Ga", 0.4069, 0.135, 0.4165], ["O", 0.3263, 0.9647, 0.5314], ["O", 0.8573, 0.6071, 0.4939], ["O", 0.0604, 0.6658, 0.8079], ["Ga", 0.1075, 0.4109, 0.4719], ["O", 0.3741, 0.1987, 0.3516], ["O", 0.774, 0.7813, 0.4988], ["Ga", 0.7626, 0.7564, 0.7722], ["O", 0.6466, 0.672, 0.8854], ["Ga", 0.0329, 0.9872, 0.5764], ["N", 0.7589, 0.2348, 0.8293], ["O", 0.2051, 0.8118, 0.4582], ["O", 0.8047, 0.4495, 0.7637], ["O", 0.0249, 0.4492, 0.3209], ["O", 0.6004, 0.9347, 0.8746], ["N", 0.8518, 0.2465, 0.7111], ["O", 0.8889, 0.898, 0.7424], ["O", 0.0733, 0.3901, 0.5417], ["O", 0.4936, 0.7254, 0.8282], ["Ga", 0.3656, 0.2259, 0.278], ["O", 0.7535, 0.9819, 0.453], ["Ga", 0.6551, 0.0679, 0.8273], ["O", 0.7208, 0.6037, 0.7111], ["Ga", 0.559, 0.8501, 0.6154], ["O", 0.5797, 0.1098, 0.5416], ["N", 0.0429, 0.5226, 0.4606], ["O", 0.0387, 0.2221, 0.2898], ["Ga", 0.0607, 0.7795, 0.384], ["O", 0.8028, 0.4634, 0.2617], ["O", 0.6938, 0.3544, 0.6546], ["O", 0.93, 0.9544, 0.3057], ["O", 0.8492, 0.6063, 0.6046], ["Ga", 0.7855, 0.9736, 0.3324], ["Ga", 0.222, 0.0944, 0.7682], ["Ga", 0.5896, 0.6659, 0.3731], ["O", 0.0069, 0.1658, 0.7677], ["O", 0.3686, 0.1235, 0.7312], ["Ga", 0.9209, 0.7789, 0.4899], ["O", 0.2031, 0.6258, 0.7308], ["O", 0.5797, 0.5168, 0.6346], ["O", 0.321, 0.3392, 0.2587], ["O", 0.8927, 0.3068, 0.2226], ["Ga", 0.7693, 0.553, 0.3816], ["O", 0.6759, 0.9711, 0.6604], ["O", 0.994, 0.7037, 0.7115], ["O", 0.6908, 0.2392, 0.3247], ["O", 0.3388, 0.4241, 0.5747], ["Ga", 0.8524, 0.1592, 0.4332], ["O", 0.4589, 0.0232, 0.3011], ["O", 0.7507, 0.0533, 0.2768], ["Ga", 0.943, 0.4414, 0.2612], ["Ga", 0.169, 0.5849, 0.8014], ["Ga", 0.7774, 0.9317, 0.5141], ["Ga", 0.6323, 0.6196, 0.4825], ["O", 0.4822, 0.9872, 0.8073], ["Ga", 0.4391, 0.8364, 0.8413], ["N", 0.6427, 0.573, 0.416], ["O", 0.1314, 0.1611, 0.3829], ["O", 0.97, 0.8651, 0.6284], ["Ga", 0.3793, 0.3583, 0.727], ["Ga", 0.2597, 0.7309, 0.594], ["Ga", 0.1711, 0.6217, 0.3109], ["Ga", 0.7439, 0.215, 0.5415], ["Ga", 0.8463, 0.7823, 0.3065], ["Ga", 0.004, 0.216, 0.5366], ["Ga", 0.3414, 0.4979, 0.4028], ["Ga", 0.922, 0.6226, 0.769], ["O", 0.8209, 0.6849, 0.2518], ["O", 0.5105, 0.261, 0.2484], ["O", 0.5183, 0.6473, 0.5192], ["O", 0.963, 0.0845, 0.2094], ["O", 0.9779, 0.4669, 0.6396], ["Ga", 0.8336, 0.3276, 0.6532], ["O", 0.9287, 0.0672, 0.6663], ["O", 0.535, 0.3575, 0.7298], ["O", 0.8941, 0.7022, 0.3529], ["N", 0.4048, 0.5231, 0.7161], ["Ga", 0.348, 0.9105, 0.3446], ["O", 0.1774, 0.7972, 0.6373], ["O", 0.3693, 0.3699, 0.4282], ["Ga", 0.4129, 0.6808, 0.4821], ["O", 0.2706, 0.7505, 0.8399], ["Ga", 0.312, 0.4467, 0.2992], ["Ga", 0.0925, 0.4458, 0.6057], ["Ga", 0.5086, 0.3993, 0.3881], ["O", 0.7194, 0.018, 0.7724], ["Ga", 0.7055, 0.0822, 0.7113], ["O", 0.8652, 0.2096, 0.5012], ["O", 0.4242, 0.1228, 0.6343], ["Ga", 0.8759, 0.4694, 0.4739], ["Ga", 0.1985, 0.0734, 0.3529], ["Ga", 0.3751, 0.9038, 0.4777], ["Ga", 0.2211, 0.2185, 0.4447], ["Ga", 0.153, 0.7353, 0.7018], ["O", 0.1412, 0.0299, 0.7054], ["Ga", 0.4194, 0.0105, 0.748], ["O", 0.7979, 0.6424, 0.8023], ["O", 0.242, 0.585, 0.6296], ["O", 0.6251, 0.9545, 0.3575], ["O", 0.1863, 0.1178, 0.6001], ["N", 0.0496, 0.8672, 0.538], ["Ga", 0.5378, 0.2352, 0.6867], ["O", 0.2768, 0.5078, 0.8056], ["Ga", 0.4458, 0.0313, 0.5819], ["H", 0.1238, 0.6272, 0.2187], ["H", 0.8136, 0.5492, 0.2565], ["H", 0.3567, 0.6517, 0.272], ["H", 0.789, 0.7037, 0.2219], ["H", 0.7463, 0.2853, 0.8565], ["H", 0.7312, 0.6854, 0.885], ["H", 0.5748, 0.5448, 0.8392], ["H", 0.0075, 0.3888, 0.8431]]}, "definitions": "The barrier for holes is the channel's valence edge less the insulator's, and that for electrons is the insulator's conduction edge less the channel's. By our own rule, the glass's valence edge passes over one filled level for every 20 anions, which in oxides usually puts it 0.2 to 0.7 eV under the highest, and with nitrogen can put it further. Its conduction edge passes over up to as many empty levels that are spread over fewer than ten atoms.", "run_times": ["r²SCAN and HSE06 on the channel in our DFT code, 2 runs (3 to 12 atoms): 17 to 235 s each on 16 vCPUs (AMD EPYC, Intel Xeon).", "melt, quench and vibrations of the glass with PET-MAD, 6 runs (124 atoms): 2,705 to 3,780 s each on 4 vCPUs (AMD EPYC).", "r²SCAN relaxation of the glass in our DFT code, 6 runs (124 atoms): 162 to 2,187 s each on 16 vCPUs (AMD EPYC, Intel Xeon).", "levels of the glass in our DFT code, once with HSE06 and twice with dielectric-dependent PBE0, 6 runs (124 atoms): 413 to 1,172 s each on 16 vCPUs (AMD EPYC, Intel Xeon).", "melt and quench of the film with PET-MAD, 16 runs (182 atoms): 3,112 to 6,368 s each on 4 vCPUs (AMD EPYC).", "relaxation of the sheet on the film with PET-MAD and D3, 16 runs (218 atoms): 325 to 1,156 s each on 4 vCPUs (AMD EPYC, Intel Xeon).", "r²SCAN+rVV10 relaxation of the stack in our DFT code, 16 runs (218 atoms): 138 to 274 s each on 16 vCPUs (AMD EPYC, Intel Xeon)."]}